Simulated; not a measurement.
{"formula": "PbBi2Ta2O9", "space_group": "Cmcm", "property": "elastic stiffness", "method": {"name": "r²SCAN, from the stresses under small strains with the atoms relaxed, at 0 K", "program": "dft", "known_error": "In our tests of r²SCAN on semiconductors and insulators without moments, the bulk modulus was typically 6% from the measured one (167 crystals), and the shear modulus 4%, mostly too high (57)."}, "notes": ["The values leave out spin–orbit coupling."], "caution": "Some of these results are doubtful; see the notes after them.", "values": {"bulk_modulus_GPa": null, "shear_modulus_GPa": null, "young_modulus_GPa": null, "poisson_ratio": null, "elastically_stable": null, "elastic_constants_GPa": null, "density_g_per_cm3": 9.74}, "structure": {"cell": {"a": 24.987, "b": 5.56, "c": 5.551}, "sites": [["Pb", "4c", 0, 0.2487, 0.25], ["Bi", "8g", 0.2004, 0.2902, 0.25], ["Ta", "8g", 0.0855, 0.7484, 0.25], ["O", "4c", 0, 0.7938, 0.25], ["O", "8e", 0.0876, 0, 0], ["O", "8e", 0.2493, 0, 0], ["O", "8e", 0.4304, 0, 0], ["O", "8g", 0.1587, 0.6751, 0.25]], "relaxed_in": "r²SCAN", "starting_structure": "a calculated one from the Materials Cloud three-dimensional crystals database, as copied in the data set Massive Atomic Diversity"}, "ground_state": {"method": "r²SCAN", "program": "dft", "energy_above_hull_meV_per_atom": 12, "magnetic_order": "none"}, "notes_on_the_results": {"notes": ["A strain of about 1% moves atoms by up to 0.18 Å, too far for the stresses to be taken as linear in it, so there are no reliable elastic constants. The crystal is very soft along that motion, or unstable. Atoms of the site O2, counting that element's sites in the structure's order, move furthest, one of them roughly along [011], under the strain ε₂ = −1%, ε₅ = +1.5% (x along a and y in the plane of a and b).", "A linear fit to the stresses all the same gives, in GPa, C₁₁ = 127, C₁₂ = 62.7, C₁₃ = 48.1, C₂₂ = 245, C₂₃ = 82.8, C₃₃ = 244, C₄₄ = 91.2, C₅₅ = 2.1, C₆₆ = 66.2 (atoms relaxed under strains of about 1%, x along a and y in the plane of a and b). Hill's mean of those gives a bulk modulus of 105 GPa and a shear modulus of 34.8 GPa. These numbers may be far off, and don't count as results.", "The remaining notes are on the crystal's structure and ground state.", "Another structure of this formula, one built by analogy with a form of PbBi₂Nb₂O₉, in space group Cmc2_1, lies 6 meV per atom below the crystal.", "Without spin–orbit coupling, a wide gap in r²SCAN of an oxide of Bi is typically within about 10% of the measured edge of absorption."]}, "run_times": {"this_property": ["r²SCAN relaxation in a fixed cell for the elastic constants, 6 runs (28 atoms, 60 k-points): from 22 s (7 steps) to 41 s (10 steps) on 16 vCPUs (AMD EPYC), summing to 2.9 min."]}}